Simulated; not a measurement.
{"formula": "Li2Cr(PO4)2", "space_group": "Cc", "property": "band gap", "method": {"name": "HSE06, without phonons or spin–orbit coupling", "program": "dft", "known_error": "In our tests on 44 magnetic insulators of 3d metals, HSE06 missed the measured gap, mostly an edge of absorption, by 0.7 eV on average, and was usually too wide."}, "notes": ["The least direct gap is taken within one spin.", "HSE06 can hold up moments and open a false gap in a compound that is really a metal, as many with one d electron or a mixed valence are.", "Coordinates of k are in the reciprocal axes of the conventional cell.", "The remaining notes are on the crystal's structure and ground state.", "r²SCAN+U can choose the wrong magnetic order, or give one to a crystal that really has none."], "caution": "The crystal's structure or ground state is in some doubt; see the notes after the results.", "values": {"band_gap_eV": 1.86, "gap_type": "indirect", "valence_top_at": "zone-boundary point k = (1, 0, 0)", "conduction_bottom_at": "Γ", "least_direct_gap_eV": 1.89, "least_direct_gap_at": "zone-boundary point k = (1, 0, 0)", "sizes_of_the_largest_moments_within_atomic_spheres_μB": {"Cr": 1.71}}, "structure": {"cell": {"a": 8.803, "b": 4.687, "c": 15.284, "beta": 98.74}, "sites": [["Li", "4a", 0, 0.177, 0], ["Li", "4a", 0.1789, 0.2183, 0.3821], ["Cr", "4a", 0.1302, 0.2898, 0.1924], ["P", "4a", 0.2798, 0.1902, 0.5892], ["P", "4a", 0.4842, 0.2676, 0.295], ["O", "4a", 0.0265, 0.0363, 0.722], ["O", "4a", 0.0315, 0.0993, 0.885], ["O", "4a", 0.0757, 0.4834, 0.2914], ["O", "4a", 0.1749, 0.0747, 0.0906], ["O", "4a", 0.2367, 0.4021, 0.6585], ["O", "4a", 0.2658, 0.3165, 0.4975], ["O", "4a", 0.3127, 0.1845, 0.278], ["O", "4a", 0.4482, 0.0919, 0.6147]], "relaxed_in": "r²SCAN+U (U = 1 eV on Cr)", "starting_structure": "a calculated one from the Alexandria database"}, "ground_state": {"method": "r²SCAN+U", "program": "dft", "energy_above_hull_meV_per_atom": 52, "band_gap_eV": 0.29, "magnetic_order": "ferromagnetic", "kind_of_order_is_decided_in_this_method": false}, "notes_on_the_results": {"notes": ["Both edges belong to the majority spin.", "The remaining notes are on the crystal's structure and ground state.", "The magnetic order is undecided, since the lowest states are too close to rank with confidence."]}, "run_times": {"this_property": ["HSE06 single point with band energies, 2 runs (26 atoms, 30 k-points, spin-polarised): 51 s (bands at 4 k-points) and 2.8 min (bands at 5 k-points) on 16 vCPUs."]}}